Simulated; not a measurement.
{"formula": "Zr2N2Se", "space_group": "P6_3/mmc", "property": "point defect", "of": {"defect": "F on Se's site"}, "method": {"name": "r²SCAN supercell at one k-point, searched from several starting structures in PBEsol, corrected for its size, and set against HSE06's band edges", "program": "VASP 6.6.1, with our DFT code for the band edges and the permittivity, and pydefect 0.10.1 for the correction"}, "notes": ["Charges from +1 to −1 were calculated, in a supercell of 70 atoms whose images lie 9.7 Å apart. There, at one mean-value k-point, away from Γ, VASP relaxed eleven defect structures with PBEsol, and then, with r²SCAN, the best at each charge that the defect held. A relaxation stops, often at its first step in the second functional, once it is predicted to gain under 4 meV more in the first or 8 meV in the second, and that gain is counted. One that runs out of steps may have up to 50 meV left. The size correction (after Kumagai and Oba) uses a static permittivity of 21 to 28 by axis.", "Only the nearest neighbours are listed, so longer bonds may be left out."], "caution": "Some of these results are doubtful; see the notes after them.", "structure": {"cell": {"a": 3.653, "c": 13.259}, "sites": [["Zr", "4f", "1/3", "2/3", 0.0982], ["N", "4f", "1/3", "2/3", 0.5658], ["Se", "2b", 0, 0, 0.25]], "relaxed_in": "r²SCAN", "starting_structure": "a calculated one from the Materials Project"}, "values": {"host_band_gap_eV": 1.16, "stable_charges": [1, 0], "transition_levels": [{"charges": "+1/0", "above_valence_band_eV": 1.14, "below_conduction_band_eV": 0.01, "kind": "shallow donor"}], "formation_energy_with_fermi_level_at_valence_band_top_eV": {"+1": -0.33, "0": 0.81}, "formation_energy_with_fermi_level_in_mid_gap_eV": 0.24, "growth_for_these_energies": {"favours_the_defect": "most", "chemical_potentials_from_elements_at_0_K_eV": {"F": -4.61, "Se": -1.65}, "in_equilibrium_with": ["solid ZrN from our own calculations", "solid ZrNF from the Materials Project"]}}, "ground_state": {"method": "r²SCAN", "program": "our DFT code", "energy_above_hull_meV_per_atom": 0, "magnetic_order": "none"}, "notes_on_the_results": {"notes": ["Aligned by the mean electrostatic potential, HSE06's valence-band top lies 0.34 eV below r²SCAN's, and its conduction-band bottom 0.15 eV above r²SCAN's, whose gap is 0.67 eV with the supercell's settings. Unless it is said below, a deep level stays put while those edges move, so its depth changes by that edge's shift.", "The level (+1/0) is shallow: no deeper state of its electron was found by a search that began in PBEsol, and a hydrogen-like model with a calculated band mass of 0.42 free-electron masses binds it by roughly 0.011 eV.", "At a charge of +1, it has 3 Zr at 2.40 Å and 3 N at 2.71 Å, where Se had 6 Zr at 2.92 Å and 6 N at 3.23 Å (of which 3 Zr are now 3.60 Å away and 3 N are now 3.78 Å away), and lies 0.8 Å off the site.", "At a charge of −1 the extra electrons spread widely from each of the search's usual starting structures that settled in PBEsol, whose conduction band lies too low. So four distorted starting structures were relaxed again at a k-point where that band lies 0.92 eV higher. None gave a settled structure with those electrons localised in the gap. A DX centre isn't ruled out.", "F₂ and N₂ are taken as no richer than at 1000 K and 1 bar, and all else is at 0 K. With the Fermi level less than 0.33 eV above the valence-band top its energy is below zero, so it would form until it had pushed the Fermi level back.", "The remaining notes are on the crystal's structure and ground state.", "Learned potentials relaxed some other structures of this formula and put them higher, and DFT didn't calculate them, so one may still be lower.", "At its size, the gap in r²SCAN is typically 20 to 40% too narrow, by our tests, and can be under half the real one."], "on_the_method": {"known_error": "Twenty donors' levels were 0.15 eV from measured ones on average, but the seven deeper than 0.1 eV were 0.4 off and the worst 1.4; formation energies were 0.5 eV off for Schottky and Frenkel pairs, nearly all in halides, and a like calculation of neutral oxygen vacancies was 0.8 eV off."}}, "run_times": {"this_property": ["Our DFT code, r²SCAN single point (10 atoms, 98 k-points): 6 s on 4 vCPUs (Intel Xeon Platinum 8488C).", "Our DFT code, HSE06 single point with band energies (10 atoms, 128 k-points, bands at 1 k-point): 42 s on 16 vCPUs (Intel Xeon).", "Our DFT code, r²SCAN single point with band energies (10 atoms, 192 k-points, bands at 4 k-points): 6 s on 4 vCPUs (Intel Xeon).", "Our DFT code, r²SCAN DFPT Γ-point phonons, permittivity and Born charges with their ground state (10 atoms, 128 k-points, further k-points of its own for the field's response): 19 s on 16 vCPUs (AMD EPYC).", "pydefect, finite-size charge corrections, 9 runs: 2 to 3 s each on 4 vCPUs (AMD EPYC), summing to 23 s.", "Its runs, timed or not, include those on the perfect crystal, and any on an element, but not those behind its hull of competing phases."]}}